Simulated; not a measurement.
{"formula": "Sr4InP", "space_group": "P4/mmm", "property": "relaxed structure and formation energy", "method": {"name": "r²SCAN", "program": "dft", "known_error": "On alloys and other crystals with few anions or none in our tests, it missed measured formation enthalpies by 0.05 eV per atom and volumes by 1.5% on average. Its competing phases and elements may have used any of our builds. Put on one zero, their energies agreed within 0.13 meV per atom in nine of ten, but about one magnetic run in fifty ended in another state."}, "notes": ["A learned potential took the relaxation's first steps, and DFT finished it. No distortion of lower symmetry was looked for, except any that an order of spins or orbitals brings, so the crystal may be unstable against one.", "The hull is built from a list of measured and predicted phases of these elements, in the same method. Most of those were relaxed by a learned potential and then loosely by DFT, which in a few left the potential's cell as it was.", "The states at the Fermi level are averaged over about 0.1 eV.", "Our list of phases has no other structure of this formula, so none was compared."], "caution": "Some of these results are doubtful; see the notes after them.", "values": {"formation_energy_eV_per_atom": -0.68, "energy_above_hull_meV_per_atom": 76, "cohesive_energy_eV_per_atom": 2.84, "band_gap_eV": 0.0, "states_at_fermi_level_per_eV_per_atom": 0.45, "unenhanced_sommerfeld_coefficient_mJ_per_K2_per_mol_of_atoms": 1.06, "density_g_per_cm3": 3.59, "volume_Å3_per_atom": 38.24, "magnetic_order": "ferrimagnetic", "kind_of_order_is_decided_in_this_method": true, "net_moment_μB_per_formula_unit": 0.02, "dimensions_of_bonding": 3, "is_polar": false, "nearest_neighbours_Å": {"Sr–P": 3.3, "Sr–In": 3.38}, "neighbours": {"Sr": "2 P at 3.30 Å and 2 In at 3.38 Å", "In": "8 Sr at 3.38 Å [cube]", "P": "8 Sr at 3.30 Å [PSr₈ cube]"}, "shortest_distances_of_other_pairs_Å": {"Sr–Sr": 3.67}, "lowest_mixture_of_other_formulas": [{"formula": "Sr28In11", "space_group": "Imm2", "share_of_atoms": 0.471, "formation_energy_eV_per_atom": -0.388, "structure_is_from": "the Materials Project"}, {"formula": "Sr5P3", "space_group": "P6_3/mcm", "share_of_atoms": 0.444, "formation_energy_eV_per_atom": -1.198, "structure_is_by_analogy": true}, {"formula": "Sr3In2", "space_group": "C2/c", "share_of_atoms": 0.085, "formation_energy_eV_per_atom": -0.484, "structure_is_by_analogy": true}], "energy_above_that_mixture_meV_per_atom": 76}, "structure": {"cell": {"a": 5.483, "c": 7.632}, "sites": [["Sr", "4i", 0, 0.5, 0.2594], ["In", "1a", 0, 0, 0], ["P", "1d", 0.5, 0.5, 0.5]], "relaxed_in": "r²SCAN", "before_relaxation": {"source": "a calculated one from the Open Quantum Materials Database", "space_group": "P4/mmm", "cell": {"a": 5.492, "c": 7.649}, "sites": [["Sr", "4i", 0, 0.5, 0.2593], ["In", "1a", 0, 0, 0], ["P", "1d", 0.5, 0.5, 0.5]]}}, "notes_on_the_results": {"notes": ["The formation energy is relative to fcc Sr (ferromagnetic in r²SCAN, unlike the real metal; the moments lower that metal by about 8 meV per Sr atom), tetragonal In and black P (measured enthalpies usually start from red P or else from white P, which lies higher).", "DFT often gives a metal weak moments that the real one lacks, so this one's may not be real."]}, "run_times": {"relaxation_and_ground_state": ["The learned potential PET-MAD, first guess at the structure, which DFT may not use (6 atoms): 9 s on 4 vCPUs (AMD EPYC).", "r²SCAN single point, 4 runs (6 atoms): from 11 s (150 k-points, light settings) to 20 s (150 k-points, spin-polarised, light settings) on 4 vCPUs (Intel Xeon), summing to 58 s.", "r²SCAN relaxation, 3 runs (6 atoms): from 12 s (245 k-points, spin-polarised, 6 steps) to 15 s (392 k-points, spin-polarised, 4 steps) on 16 vCPUs, summing to 40 s.", "r²SCAN relaxation (6 atoms, 245 k-points, 4 steps): 15 s on 4 vCPUs (Intel Xeon).", "r²SCAN single point with band energies (6 atoms, 392 k-points, bands at 100 k-points, spin-polarised): 23 s on 16 vCPUs (Intel Xeon).", "r²SCAN single point with band energies (6 atoms, 392 k-points, bands at 13 k-points, spin-polarised): 45 s on 4 vCPUs (Intel Xeon).", "Together these used 25 vCPU-minutes."]}}